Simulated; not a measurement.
{"formula": "Cr2Pd5Pt5", "space_group": "C2/m", "property": "Bader charges", "method": {"name": "r²SCAN, with Bader's analysis of the density", "program": "our DFT code", "known_error": "In our tests on over 100 crystals, our DFT code's and VASP's mean charges of an element differed by 0.01 e in the median, and by about 0.3 e at most, in perchlorates, where our DFT code's match a calculation with all the electrons."}, "notes": ["Sites are numbered by element in the order of the structure's list, and are given only where an element's atoms differ by 0.05 e or more.", "A Bader charge is not an oxidation state: in a salt it's usually smaller, and in an alloy it also counts how the atoms share the space.", "Our own script averages the atoms' charges, and gives any maximum of the density on a bond between two like atoms of a non-metal or metalloid to those atoms.", "Electrons between the atoms, as in an electride, count as an atom's unless the density has a maximum there.", "The values leave out spin–orbit coupling.", "The remaining notes are on the crystal's structure and ground state.", "r²SCAN puts the magnetic metals Cr, Fe and Co too low in energy beside many of their compounds, so one that has been made can seem unstable, most of all where that element is among its competing phases.", "r²SCAN can give a metal moments that are too large, or that the real one lacks, and can choose the wrong order."], "values": {"mean_charges_e": {"Cr": 1.15, "Pd": -0.06, "Pt": -0.4}, "charges_of_unlike_sites_e": {"Pd1": -0.01, "Pd2": -0.07, "Pd3": -0.07, "Pt1": -0.49, "Pt2": -0.39, "Pt3": -0.37}, "mean_basin_volumes_Å3": {"Cr": 9.8, "Pd": 14.6, "Pt": 17.1}}, "structure": {"cell": {"a": 11.698, "b": 3.879, "c": 8.757, "beta": 116.38}, "sites": [["Cr", "4i", 0.0844, 0, 0.7525], ["Pd", "2a", 0, 0, 0], ["Pd", "4i", 0.1653, 0, 0.4987], ["Pd", "4i", 0.2544, 0, 0.2526], ["Pt", "2d", 0, 0.5, 0.5], ["Pt", "4i", 0.3321, 0, 0.9989], ["Pt", "4i", 0.4216, 0, 0.7497]], "relaxed_in": "r²SCAN", "starting_structure": "a calculated one from the Alexandria database"}, "ground_state": {"method": "r²SCAN", "program": "our DFT code", "energy_above_hull_meV_per_atom": 22, "magnetic_order": "antiferromagnetic"}, "run_times": {"this_property": ["Our DFT code, r²SCAN single point with Bader charges (24 atoms, 324 k-points, spin-polarised): 2.1 min on 16 vCPUs (AMD EPYC)."]}}